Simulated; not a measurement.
{"formula": "BaCu2GeSe4", "space_group": "P3_121", "property": "refractive index and optical absorption", "method": {"name": "r²SCAN+rVV10 by independent particles, moved to HSE06's gap, without excitons, local fields, phonons or spin–orbit coupling", "program": "dft", "known_error": "In our tests on 54 crystals with direct gaps over 1.2 eV, it missed the refractive index measured below the gap by 3% on average, while Abbe numbers were about a quarter too high, and absorption near the edge was often only half the measured."}, "notes": ["The onsets share the error of HSE06's gap. In our tests on 80 compounds of Cu or Ag, HSE06 missed the measured gap by 0.35 eV on average, and was usually too narrow.", "The remaining notes are on the crystal's structure and ground state.", "r²SCAN+rVV10 puts Cu's and Ag's filled d levels too high, so such a compound's gap is typically 0.6 to 1.1 eV too narrow, and can close."], "caution": "Some of these results are doubtful; see the notes after them.", "values": {"refractive_index_at_long_wavelengths": 2.78, "electronic_permittivity": 7.72, "refractive_index_at_589_nm": 3.27, "refractive_index_at_589_nm_by_polarisation": {"across c": 3.27, "along c": 3.28}, "birefringence_at_long_wavelengths": 0.018, "birefringence_at_589_nm": 0.009, "abbe_number": null, "onset_of_direct_absorption_at_1_per_μm_eV": 1.71, "onset_above_band_gap_eV": 0.04, "onset_of_direct_absorption_at_10_per_μm_eV": 2.38, "direct_absorption_at_589_nm_per_μm": 4.5, "efficiency_of_an_ideal_solar_cell_0.5_μm_thick_by_direct_absorption_percent": 27.3}, "structure": {"cell": {"a": 6.493, "c": 16.159}, "sites": [["Ba", "3a", 0.4508, 0, "1/3"], ["Cu", "6c", 0.0752, 0.4289, 0.4217], ["Ge", "3b", 0.2866, 0, "5/6"], ["Se", "6c", 0.0372, 0.5317, 0.0517], ["Se", "6c", 0.1054, 0.7706, 0.4965]], "relaxed_in": "r²SCAN+rVV10", "starting_structure": "a calculated one from the Materials Project"}, "measured": ["The measured optical gap is 1.91 eV, at an unstated temperature, taken here to be of the form with space group P3_121 (Wessler et al., Chemistry of Materials, 2018).", "A measured optical gap includes the effect of vibrations, which usually narrow it, by as much as 1 eV in the widest gaps. The exciton's binding lowers it too, and only some calculations include that. It can lie above a calculated one where the gap is indirect or forbidden, or where it is read from a Tauc plot, which depends on the kind of transition that is assumed."], "ground_state": {"method": "r²SCAN+rVV10", "program": "dft", "energy_above_hull_meV_per_atom": 10, "magnetic_order": "none"}, "notes_on_the_results": {"notes": ["Every transition is moved up by 0.81 eV, which makes the least direct gap 1.68 eV, as in HSE06. That is also its band gap, to within 0.02 eV.", "The transition across r²SCAN+rVV10's least direct gap, at Γ, is allowed: its Kane energy 2|p|²/m is 4.13 eV, as a mean over polarisations (6.2 across c and 0.00 along c). That is summed over the 2 transitions within about 0.03 eV of the lowest.", "Some polarisation reaches 1 per μm at 1.69 eV, and at 1.92 eV all of them do, a spread of 0.23 eV. By axis, it is first reached at 1.69 eV across c and 1.92 eV along c.", "Up to 9 eV, the mean ε₂, smoothed, has peaks of 7.6 at 2.8 eV, 7.0 at 4.0 eV and 8.4 at 6.9 eV.", "Light of 589 nm lies above the direct gap, so the index there is the real part of a complex one, which we haven't tested and which can change fast with the wavelength. The mean index rises by 0.3831 from 656 to 486 nm, for an Abbe number of 5.9, which doesn't count, since the crystal absorbs at or near those wavelengths.", "Sunlight (AM1.5G) offers 23.3 mA/cm² above the band gap of 1.67 eV, of which a film 500 nm thick on a mirror, with no reflection at its front, absorbs 21.7. With only the radiative loss of a perfect absorber with that gap, a film's efficiency would be 27.3%."]}, "run_times": {"this_property": ["HSE06 single point with band energies (24 atoms, 36 k-points, bands at 5 k-points): 2.1 min on 32 vCPUs (AMD EPYC).", "r²SCAN+rVV10 single point with independent-particle optics, 2 runs (24 atoms, 72 k-points): 39 s (1 k-point for the optics, 51 empty bands) and 29 min (123 empty bands) on 16 vCPUs (AMD EPYC).", "Together these used 9.0 vCPU-hours."]}}